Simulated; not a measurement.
{"formula": "Ba2InSbSe5", "space_group": "Cmc2_1", "property": "relaxed structure and ground state", "method": {"name": "MS2", "program": "VASP 6.6.1", "in_general": "The crystal is relaxed with density functional theory in VASP, a plane-wave PAW code, using MS2, a meta-GGA functional, with spin. DFT starts from a learned potential's guess (PET-MAD or PET-OMat) where that lies near the starting structure, and from the starting structure too where the guess goes far. A few collinear magnetic orders are tried wherever a moment survives, and the relaxation keeps the starting symmetry unless such an order lowers it. All this is at 0 K, for perfectly ordered crystals, without zero-point energy, spin–orbit coupling, a Hubbard U or long-range dispersion forces. VASP gives the energies, forces and stresses, and our own optimiser moves the atoms and the cell, with the stress corrected for the finite cutoff. In our tests, runs on one structure settled in states up to 0.17 eV per atom apart, and volumes were up to 8% too small."}, "caution": "Some of these results are doubtful; see the notes after them.", "structure": {"cell": {"a": 4.311, "b": 19.139, "c": 13.168}, "sites": [["Ba", "4a", 0, 0.1133, 0], ["Ba", "4a", 0, 0.1288, 0.3803], ["In", "4a", 0, 0.4365, 0.2391], ["Sb", "4a", 0, 0.2186, 0.6671], ["Se", "4a", 0, 0.0459, 0.6281], ["Se", "4a", 0, 0.2828, 0.0272], ["Se", "4a", 0, 0.3099, 0.3217], ["Se", "4a", 0, 0.3544, 0.6881], ["Se", "4a", 0, 0.498, 0.9087]], "relaxed_in": "MS2", "starting_structure": "a measured one from the Crystallography Open Database", "before_relaxation": {"space_group": "Cmc2_1", "cell": {"a": 4.305, "b": 18.968, "c": 13.034}, "sites": [["Ba", "4a", 0, 0.1133, 0], ["Ba", "4a", 0, 0.128, 0.3789], ["In", "4a", 0, 0.4389, 0.238], ["Sb", "4a", 0, 0.2205, 0.6642], ["Se", "4a", 0, 0.0442, 0.6281], ["Se", "4a", 0, 0.2834, 0.0225], ["Se", "4a", 0, 0.3099, 0.3173], ["Se", "4a", 0, 0.3561, 0.6868], ["Se", "4a", 0, 0.4982, 0.9101]]}}, "values": {"volume_Å3_per_atom": 30.18, "density_g_per_cm3": 5.54, "formation_energy_eV_per_atom": -1.271, "band_gap_eV": 1.03, "least_direct_gap_eV": 1.56, "magnetic_order": "none"}, "measured": ["Measured at 153 K: a = 4.305 Å, b = 18.968 Å and c = 13.034 Å (Hao et al., Journal of Solid State Chemistry, 2012; COD 1562734). The relaxed volume is 2.1% larger. In the measured cell, the relaxed fractional coordinates put every atom within 0.05 Å of its measured place."], "notes_on_the_results": {"notes": ["Relaxed Ba₂InSbSe₅: space group Cmc2_1, 18 atoms in the primitive cell, 30.18 Å³ per atom, 5.54 g/cm³", "Neighbours: Ba1 and Ba2 have 8 Se at 3.26 to 3.63 Å. In has 4 Se (1 at 2.56, 2 at 2.63 and 1 at 2.66 Å) [InSe₄ tetrahedron, angles 95 to 115°]. Sb has 6 Se at 2.61 to 3.35 Å. Se1 has 2 In at 2.63 Å (110° apart), 1 Sb at 3.35 Å and 2 Ba at 3.48 and 3.63 Å. Se2 has 2 Sb at 2.84 Å (99° apart) and 3 Ba (1 at 3.26 and 2 at 3.35 Å). Se3 has 1 In at 2.66 Å, 2 Sb at 3.01 Å and 3 Ba (2 at 3.51 and 1 at 3.55 Å). Se4 has 1 Sb at 2.61 Å and 4 Ba at 3.34 Å. Se5 has 1 In at 2.56 Å and 4 Ba (2 at 3.27 and 2 at 3.31 Å). The shortest In–Sb distance is 3.79 Å.", "Formation energy: −1.271 eV per atom, from bcc Ba (space group Im-3m), tetragonal In (space group I4/mmm), rhombohedral Sb (space group R-3m) and trigonal Se (space group P3_121).", "Magnetism: no moments survive from a start with parallel spins.", "Band gap (MS2): 1.03 eV, indirect, from a point near k = (0.27, 0.95, 0.01) to Γ. The least direct gap is 1.56 eV, at Γ. Here k is in the reciprocal axes of the conventional cell.", "With the PAW file Sb_sv_GW, MS2's forces can be rough on this run's grid, so the atoms' positions and the cell may be slightly off, and with them the gap and its edges' k-points."], "on_the_method": {"caveats": ["With the PAW file Sb_sv_GW, MS2's forces can be rough on this run's grid, so the atoms' positions and the cell may be slightly off, and with them the gap and its edges' k-points."]}}, "run_times": {"this_calculation": ["VASP, MS2 single point (18 atoms, 10 k-points, spin-polarised, light settings): 12 min on 4 vCPUs (AMD EPYC).", "VASP, MS2 single point (18 atoms, 40 k-points): 7.5 min on 16 vCPUs (AMD EPYC).", "The learned potential PET-OMat, finite-difference Hessian to precondition DFT's relaxation (18 atoms): 11 s on 4 vCPUs (AMD EPYC).", "VASP, MS2 relaxation (18 atoms, 10 k-points, 3 steps): 5.3 min on 16 vCPUs (AMD EPYC).", "VASP, MS2 single point with band energies (18 atoms, 20 k-points, bands at 86 k-points): 18 min on 16 vCPUs (AMD EPYC).", "Together these used 9.0 vCPU-hours."]}}